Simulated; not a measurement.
{"series": "ZrO2 with n Ba on cation sites and n anion vacancies, in a cell of 32 formula units, as a (111) film at 0% strain", "what_changes": "the number n", "about": "These values are gathered from the members' own records, and the series may have further members that aren't given here. A pair of members is compared in the methods that have both. The methods disagree on it if two put it in opposite orders, each by more than any stated margin, and it's otherwise too close to tell if one is within that margin. Signs are counted likewise. A percentage is null where the mean size is within the margin. Agreement between methods doesn't show that they're right.", "quantities": [{"quantity": "the monoclinic (P2₁/c) phase's energy over that of the polar phase in the film's named orientation, in meV per formula unit"}, {"quantity": "the tetragonal (P4₂/nmc) phase's energy over that of the polar phase in the film's named orientation, in meV per formula unit"}, {"quantity": "the best-oriented polar phase's energy over that of the polar phase in the film's named orientation, in meV per formula unit"}, {"quantity": "the polar phase's gap, in eV", "methods_and_checks": ["DFT, from structures that the learned potential PET-MAD proposed. Each semilocal functional has its own relaxations, and any other method is a single point on those of r²SCAN+rVV10. A film is a bulk cell, strained from its own composition's stress-free polar phase. The gap counts a defect's level. The nearest checks against measurements follow. The HSE06 gap, against a film of Hf0.5Zr0.5O2: 6% too high on 1 value (mark 10%). This met our marks."], "agreement": {"margin": 0.03, "all methods": {"on_each_pair's_order": {"agree": 3, "disagree": 0}}, "r²SCAN against r²SCAN+rVV10": {"on_each_pair's_order": {"agree": 3, "disagree": 0}, "mean_difference": 0.0133, "mean_absolute_difference_as_percent_of_the_mean_size": 0.3}, "PBEsol against r²SCAN+rVV10": {"on_each_pair's_order": {"agree": 3, "disagree": 0}, "mean_difference": -0.517, "mean_absolute_difference_as_percent_of_the_mean_size": 12.1}, "LDA against r²SCAN+rVV10": {"on_each_pair's_order": {"agree": 3, "disagree": 0}, "mean_difference": -0.513, "mean_absolute_difference_as_percent_of_the_mean_size": 12.1}}}, {"quantity": "the barrier to uniform reversal across the cation planes, in meV per formula unit"}, {"quantity": "the barrier on the lowest free path found, in meV per formula unit"}, {"quantity": "the polarisation that reverses across the cation planes, in μC/cm²", "methods_and_checks": ["DFT, from structures that the learned potential PET-MAD proposed. Each semilocal functional has its own relaxations, and any other method is a single point on those of r²SCAN+rVV10. A film is a bulk cell, strained from its own composition's stress-free polar phase. The nearest checks against measurements follow, for r²SCAN+rVV10. The polarisation by the tetragonal route, against spontaneous ones inferred from Y-doped HfO2 films: 12% off on 3 values (mark 20%). This met our marks. That polarisation, against √3 times the remanent one of (111) HfO2 films with Ce, Y or Zr: 2.1 times as large on 5 values (mark 20%); the changes are 46% off; 2 of 2 go the right way. This missed our marks. A remanent value counts only the part of a film that is polar and switches."], "agreement": {"margin": 0.3, "all methods": {"on_each_pair's_order": {"agree": 3, "disagree": 0}}, "r²SCAN against r²SCAN+rVV10": {"on_each_pair's_order": {"agree": 3, "disagree": 0}, "mean_difference": 1.57, "mean_absolute_difference_as_percent_of_the_mean_size": 2.5}, "PBEsol against r²SCAN+rVV10": {"on_each_pair's_order": {"agree": 3, "disagree": 0}, "mean_difference": 0.167, "mean_absolute_difference_as_percent_of_the_mean_size": 0.5}, "LDA against r²SCAN+rVV10": {"on_each_pair's_order": {"agree": 3, "disagree": 0}, "mean_difference": -0.133, "mean_absolute_difference_as_percent_of_the_mean_size": 0.3}}}]}